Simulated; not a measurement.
{"formula": "Mg3Pd2In", "space_group": "P4/mmm", "property": "orbital make-up of the electronic states", "method": {"name": "r²SCAN, with Löwdin's projections of the states", "program": "our DFT code", "known_error": "In our tests on 61 crystals, our DFT code and VASP agreed within 0.05 eV on a centre and 1 point on a share nine times in ten, but another choice of orbitals often changes a share by 10 to 60% of itself, and typically moves a centre by 0.1 eV, or by 0.3 for an early metal's d and 0.7 for a metal's p."}, "notes": ["Our DFT code projects the states on free atoms' orbitals, made orthogonal by Löwdin's method, and our own script averages over energy, so counts and shares are approximate.", "A shell's centre is the mean energy of the middle 80% of its filled states, over all its element's atoms, and its marks are the means around their 10% and 90% points. Its count includes its share of the bonds, so a formally empty shell has one too.", "Energies are from the Fermi level, and states are counted down to −12 eV, or −17 for In 5s and In 5p. A shell may have gaps between its marks, so its centre is a mean and needn't be a level. Weight in a distant band can pull a mark far out, and the centre too.", "Densities of states are of both spins, and are converged to about 5%, except beside narrow peaks and in dips. Those at the Fermi level are averaged over about 0.1 eV, so beside a steep edge they take in its tail.", "These states are calculated without spin–orbit coupling, which would split In 5p."], "caution": "Some of these results are doubtful; see the notes after them.", "values": {"filled_shells": {"Pd 4d": {"electrons_per_atom": 9.7, "centre_eV": -3.28, "lower_mark_eV": -4.4, "upper_mark_eV": -2.2}, "In 5s": {"electrons_per_atom": 1.4, "centre_eV": -5.54, "lower_mark_eV": -8.7, "upper_mark_eV": -1.6}, "In 5p": {"electrons_per_atom": 2.8, "centre_eV": -3.03, "lower_mark_eV": -6.9, "upper_mark_eV": -0.6}}, "states_at_the_fermi_level_per_eV_per_atom": 0.33, "mean_states_per_eV_per_atom_in_ranges_from_the_fermi_level": {"−1.5 to 0 eV": 0.3, "−0.3 to 0 eV": 0.28, "0 to 0.3 eV": 0.31, "0 to 1.5 eV": 0.3}, "shares_at_the_fermi_level_percent": {"In 5p": 22, "Pd 4d": 19, "In 5s": 4, "the rest": 55}, "states_at_the_fermi_level_per_eV_per_atom_of_its_element": {"Pd 4d": 0.19, "In 5s": 0.079, "In 5p": 0.44}}, "structure": {"cell": {"a": 3.098, "c": 11.193}, "sites": [["Mg", "1a", 0, 0, 0], ["Mg", "2g", 0, 0, 0.293], ["Pd", "2h", 0.5, 0.5, 0.1485], ["In", "1d", 0.5, 0.5, 0.5]], "relaxed_in": "r²SCAN", "starting_structure": "a calculated one from the Alexandria database"}, "ground_state": {"method": "r²SCAN", "program": "our DFT code", "energy_above_hull_meV_per_atom": 1, "magnetic_order": "none"}, "notes_on_the_results": {"notes": ["Within 1.5 eV of the Fermi level the density of states, per eV and atom and averaged over about 0.1 eV, is highest (0.37) at the lower end of that range. Within 1.5 eV of the Fermi level it is lowest (0.26) at −0.25 eV.", "The rest of the states lies in shells that aren't named, such as most elements' outer s, or in no orbital, as between the atoms. At the Fermi level it is so large that the named shells are a poor description. Most metals' empty p shells aren't projected on, so their neighbours' counts and shares take in part of that weight."]}, "run_times": {"this_property": ["Our DFT code, r²SCAN single point with density of states (6 atoms, 484 k-points, 2,646-point k-mesh for the density of states): 25 s on 4 vCPUs (AMD EPYC)."]}}